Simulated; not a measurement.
{"series": "Mo(CH3C(O)CHC(CH2)O)(acac)* → Mo(acac)* + CH3C(O)CHC(CH2)O* (acac is acetylacetonate, C5H7O2), on the clean faces of conductors", "what_changes": "the face", "about": "These values are gathered from the members' own records, and the series may have further members that aren't given here. A pair of members is compared in the methods that have both. The methods disagree on it if two put it in opposite orders, each by more than any stated margin, and it's otherwise too close to tell if one is within that margin. Signs are counted likewise. A percentage is null where the mean size is within the margin. Agreement between methods doesn't show that they're right.", "quantities": [{"quantity": "the reaction's energy, in eV", "methods_and_checks": ["Plane-wave PAW DFT. rev-vdW-DF2 made the structures and vibrations, from starts that learned potentials proposed, and r²SCAN+rVV10, optB88-vdW and RPBE are single points on those structures. optB88-vdW is close kin to rev-vdW-DF2, so their agreement shows little, and RPBE has no dispersion, so it binds large fragments too weakly. A star marks what is adsorbed. Each fragment is alone in its cell on a clean face, where a film that grows is crowded and rough. Energies are electronic, with no zero-point energy unless they say so. Against 9 binding energies of H, O and small molecules on Ru, Rh and Ir, derived from measurements, the mean absolute error was 0.33 eV (29% of the mean size) in rev-vdW-DF2, 0.49 (43%) in r²SCAN+rVV10, 0.33 (29%) in optB88-vdW and 0.29 (25%) in RPBE. In rev-vdW-DF2, all of them were too strong. RPBE's error is mostly that of NH₃ and two alkanes, which it binds too weakly or not at all. In rev-vdW-DF2, 7 differences between them of over 0.2 eV (0.61 on average) were 25% off, and 100% had the right sign. So rev-vdW-DF2 missed our pass mark (0.2 eV and 25%, with differences under 50% off and 85% right in sign). Trends between faces are barely tested. No measured case had a halogen, a precursor or a large ligand, or was on Mo or a compound. In all 26 whole reactions that were checked against tabulated enthalpies (of metal halides, carbonyls and RuO₄), all four methods put the way from the gaseous precursor to the film too far uphill, by a mean 1.6 to 1.9 eV a molecule (47% to 57% of the mean size). Their spread doesn't show this error, and how it's shared among the steps is unknown."], "members": [{"member": "Mo(111)", "rev-vdW-DF2": -0.26, "r²SCAN+rVV10": -0.31, "optB88-vdW": -0.3, "RPBE": -0.28}, {"member": "Mo(321)", "rev-vdW-DF2": -0.58, "r²SCAN+rVV10": -0.74, "optB88-vdW": -0.55, "RPBE": -0.82}], "agreement": {"margin": 0.05, "all methods but RPBE": {"on_each_member's_sign": {"agree": 2, "disagree": 0}, "on_each_pair's_order": {"agree": 1, "disagree": 0}}, "all methods": {"on_each_member's_sign": {"agree": 2, "disagree": 0}, "on_each_pair's_order": {"agree": 1, "disagree": 0}}, "r²SCAN+rVV10 against rev-vdW-DF2": {"on_each_member's_sign": {"agree": 2, "disagree": 0}, "on_each_pair's_order": {"agree": 1, "disagree": 0}, "mean_difference": -0.105, "mean_absolute_difference_as_percent_of_the_mean_size": 25.0, "mean_absolute_difference_in_changes_between_members_as_percent_of_their_mean_size": 34.4}, "optB88-vdW against rev-vdW-DF2": {"on_each_member's_sign": {"agree": 2, "disagree": 0}, "on_each_pair's_order": {"agree": 1, "disagree": 0}, "mean_difference": -0.005, "mean_absolute_difference_as_percent_of_the_mean_size": 8.3, "mean_absolute_difference_in_changes_between_members_as_percent_of_their_mean_size": 21.9}, "RPBE against rev-vdW-DF2": {"on_each_member's_sign": {"agree": 2, "disagree": 0}, "on_each_pair's_order": {"agree": 1, "disagree": 0}, "mean_difference": -0.13, "mean_absolute_difference_as_percent_of_the_mean_size": 31.0, "mean_absolute_difference_in_changes_between_members_as_percent_of_their_mean_size": 68.8}}}, {"quantity": "the barrier, as the rise from the reactants to the highest of them, the top and the products, in eV", "methods_and_checks": ["Plane-wave PAW DFT. rev-vdW-DF2 made the structures and vibrations, from starts that learned potentials proposed, and r²SCAN+rVV10, optB88-vdW and RPBE are single points on those structures. optB88-vdW is close kin to rev-vdW-DF2, so their agreement shows little, and RPBE has no dispersion, so it binds large fragments too weakly. A star marks what is adsorbed. Each fragment is alone in its cell on a clean face, where a film that grows is crowded and rough. Energies are electronic, with no zero-point energy unless they say so. Against 15 barriers of small molecules on Ru, Rh, Ir and NiAl, derived from measurements (three are those of functionals that match molecular beams, one of them RPBE), the mean absolute error was 0.41 eV (46% of the mean size) in rev-vdW-DF2, 0.50 (55%) in r²SCAN+rVV10, 0.35 (39%) in optB88-vdW and 0.16 (18%) in RPBE. On average rev-vdW-DF2 put the 7 from the gas 0.56 eV (77%) too low, the 5 splittings on the surface 0.29 eV (31%) too low and the 3 recombinations 0.28 eV (22%) too high. In rev-vdW-DF2, 29 differences between them of over 0.2 eV (0.87 on average) were 58% off, and 86% had the right sign. So rev-vdW-DF2 missed our pass mark (0.2 eV and 25%, with differences under 50% off and 85% right in sign). RPBE met it. Trends between faces are barely tested. No measured case had a halogen, a precursor or a large ligand, or was on Mo or a silicide. In all 26 whole reactions that were checked against tabulated enthalpies (of metal halides, carbonyls and RuO₄), all four methods put the way from the gaseous precursor to the film too far uphill, by a mean 1.6 to 1.9 eV a molecule (47% to 57% of the mean size). Their spread doesn't show this error, and how it's shared among the steps is unknown."], "members": [{"member": "Mo(111)", "rev-vdW-DF2": 0.65, "r²SCAN+rVV10": 0.69, "optB88-vdW": 0.58, "RPBE": 0.57}, {"member": "Mo(321)", "rev-vdW-DF2": 1.71, "r²SCAN+rVV10": 1.8, "optB88-vdW": 1.74, "RPBE": 1.47}], "agreement": {"margin": 0.05, "all methods but RPBE": {"on_each_member's_sign": {"agree": 2, "disagree": 0}, "on_each_pair's_order": {"agree": 1, "disagree": 0}}, "all methods": {"on_each_member's_sign": {"agree": 2, "disagree": 0}, "on_each_pair's_order": {"agree": 1, "disagree": 0}}, "r²SCAN+rVV10 against rev-vdW-DF2": {"on_each_member's_sign": {"agree": 2, "disagree": 0}, "on_each_pair's_order": {"agree": 1, "disagree": 0}, "mean_difference": 0.065, "mean_absolute_difference_as_percent_of_the_mean_size": 5.5, "mean_absolute_difference_in_changes_between_members_as_percent_of_their_mean_size": 4.7}, "optB88-vdW against rev-vdW-DF2": {"on_each_member's_sign": {"agree": 2, "disagree": 0}, "on_each_pair's_order": {"agree": 1, "disagree": 0}, "mean_difference": -0.02, "mean_absolute_difference_as_percent_of_the_mean_size": 4.2, "mean_absolute_difference_in_changes_between_members_as_percent_of_their_mean_size": 9.4}, "RPBE against rev-vdW-DF2": {"on_each_member's_sign": {"agree": 2, "disagree": 0}, "on_each_pair's_order": {"agree": 1, "disagree": 0}, "mean_difference": -0.16, "mean_absolute_difference_as_percent_of_the_mean_size": 13.6, "mean_absolute_difference_in_changes_between_members_as_percent_of_their_mean_size": 15.1}}}]}